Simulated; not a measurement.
{"reaction": "HfCl3(OCH2CF3) → HfCl3 + OCH2CF3", "what": "Loss of OCH2CF3 from trichloro(2,2,2-trifluoroethoxo)hafnium as a radical, in the gas", "ligands": {"OCH2CF3": "2,2,2-trifluoroethoxo"}, "about": "Each species is calculated as one uncharged molecule in vacuum, in its lowest form found, whatever its form in a real solid, liquid or vapour. Molecules are chosen to fill series, and some have never been made.", "series": ["Loss of OCH2CF3 from MCl3(OCH2CF3) as a radical, in the gas", "Loss of X from HfCl3X as a radical, in the gas"], "method": {"program": "The DFT code, in Gaussian basis sets, with all electrons and scalar relativity (X2C).", "structures": "Shapes, conformers and spins were searched with the learned potential OrbMol-v2. The lowest few of each spin were then relaxed in PBE0-D3(BJ), which also gave the harmonic vibrations. That used x2c-TZVPPall on C and H, and the energies' basis on other atoms.", "energies": "Single points on those structures, each with a search for lower electronic states, in x2c-TZVPPall (quadruple zeta from K on) with added diffuse functions, and with no counterpoise correction. Open shells are unrestricted, and so is a singlet where that lowers it. Each species has the spin that is lowest in ωB97M-V, which is the main method. ωB97M(2) is a double hybrid. Its second-order term can fail badly for a partly filled d shell, above all in the first row.", "CCSD(T)": "On restricted Hartree–Fock orbitals, in x2c-TZVPPall, plus MP2's change on going to x2c-QZVPPall with added diffuse functions. Hf to Hg instead have cc-pwCVTZ-PP and cc-pwCVQZ-PP, with core potentials. The valence is correlated, with any shells just under it, and the rest is frozen. It isn't extrapolated to a complete basis.", "thermal_terms": "An ideal gas at 1 bar, of rigid rotors with PBE0-D3(BJ)'s unscaled harmonic vibrations. The entropy of modes under about 100 cm⁻¹ is damped by Grimme's formula. Only one conformer counts, so entropies and free energies of floppy molecules are rough. All the methods share these terms, and the spin–orbit shift.", "charges_and_bond_orders": "Intrinsic charges and spin populations come from the DFT code's own form of intrinsic atomic orbitals, and bond orders are Wiberg–Mayer indices in similar orbitals.", "spin_orbit_coupling": "Its shift is that of self-consistent two-component PBE0, in a triple-zeta basis with spin–orbit core potentials on heavy atoms. A light degenerate radical has its first-order lowering instead, and a free F, Cl or Br atom has its hydride's shift plus that lowering (an atom's from the DFT code's built-in PBE atom)."}, "check_against_measurements": "This reaction counts as unchecked, as the check had too few cases like it. On 30 measured transition metals' bond enthalpies (nearly all to F, Cl or methyl, and none of them to Zr or Hf), ωB97M-V is off by a mean of 18 kJ/mol (4.8%), and passes the marks that were set beforehand.", "check_of_the_search": "Of 139 random reactions that were searched again, with 2.5 times the effort and other random starts, 0 of 263 species and 2 of 32 saddles came out over 4 kJ/mol lower. The largest fall in a barrier was 41 kJ/mol (13%). The reaction enthalpies moved by a mean of 0.1 kJ/mol (0.04%). That leaves out 1 whose repeat hadn't ended.", "products_less_reactants": {"enthalpy_at_298_K_kJ_per_mol": {"ωB97M-V": 508.1, "PBE0-D3(BJ)": 492.2, "r²SCAN-D4": 492.0, "ωB97M(2)": 516.6, "CCSD(T)": 526.5}, "agreement": "The 5 values agree on its sign. They span 35 kJ/mol, or 7% of ωB97M-V's.", "its_parts_kJ_per_mol": {"ωB97M-V electronic energy": 521.7, "spin–orbit shift": -0.7, "PBE0-D3(BJ) zero-point energy": -12.6, "heating to 298 K": -0.3}, "PBE0-D3(BJ)_entropy_at_298_K_J_per_mol_K": 178, "ωB97M-V_Gibbs_energy_at_1_bar_kJ_per_mol": {"298 K": 455, "500 K": 416, "700 K": 378}, "D3(BJ)_dispersion's_part_of_PBE0's_value_kJ_per_mol": 10.6}, "the_broken_bond_in_PBE0-D3(BJ)": {"ligand": "OCH2CF3", "distances_Å": {"Hf–O": 1.878}, "bond_order": 1.08, "relaxed_force_constant_N_per_m": 456, "ligand's_intrinsic_charge_e": -0.31, "ligand's_Bader_charge_e": -0.61, "electronic_energy_to_part_the_unrelaxed_fragments_kJ_per_mol": 533, "their_relaxation_afterwards_kJ_per_mol": {"the rest": -24, "the ligand": -4}}, "ceilings_on_the_rate": {"method": "A rough ceiling, as no path was searched: the equilibrium constant, times the rate at which the two products would rejoin if every collision of hard spheres 5 Å across did so, and at most kT/h. A barrier to rejoining, a change of spin or the need to line up makes the real rate lower, perhaps by powers of ten. It's the forward rate alone, in the high-pressure limit, so a small molecule at a reactor's pressure can be far slower, and a surface far faster. The rates aren't checked against measurements, and an error of 10 kJ/mol changes one 8-fold at 300 °C. The methods share their entropies, whose error can be tenfold too, and isn't in the spread.", "200 °C": {"log10_of_the_rate_per_s": {"ωB97M-V": -36.9, "PBE0-D3(BJ)": -35.1, "r²SCAN-D4": -35.1, "ωB97M(2)": -37.8, "CCSD(T)": -38.9}, "spread_across_methods_in_powers_of_ten": 3.8, "in_ωB97M-V": {"set_by": "the products' parting", "ΔH_kJ_per_mol": 507, "log10_of_the_prefactor_of_exp(−ΔH/RT)_per_s": 19.0}}, "300 °C": {"log10_of_the_rate_per_s": {"ωB97M-V": -27.1, "PBE0-D3(BJ)": -25.6, "r²SCAN-D4": -25.6, "ωB97M(2)": -27.8, "CCSD(T)": -28.7}, "spread_across_methods_in_powers_of_ten": 3.1, "in_ωB97M-V": {"set_by": "the products' parting", "ΔH_kJ_per_mol": 505, "log10_of_the_prefactor_of_exp(−ΔH/RT)_per_s": 19.0}}, "400 °C": {"log10_of_the_rate_per_s": {"ωB97M-V": -20.1, "PBE0-D3(BJ)": -18.9, "r²SCAN-D4": -18.9, "ωB97M(2)": -20.8, "CCSD(T)": -21.6}, "spread_across_methods_in_powers_of_ten": 2.7, "in_ωB97M-V": {"set_by": "the products' parting", "ΔH_kJ_per_mol": 504, "log10_of_the_prefactor_of_exp(−ΔH/RT)_per_s": 19.0}}}, "species": [{"species": "HfCl3(OCH2CF3)", "name": "trichloro(2,2,2-trifluoroethoxo)hafnium", "formula": "C2H2Cl3F3HfO", "spin": "singlet", "starts_relaxed": {"by the learned potential": 24, "by DFT, until clearly higher": 3}, "in_PBE0-D3(BJ)": {"bonds_to_the_centre": [{"ligand": "Cl", "count": 3, "distances_Å": {"Hf–Cl": 2.32}, "bond_order": 1.02, "relaxed_force_constant_N_per_m": 250, "ligand's_intrinsic_charge_e": -0.35}, {"ligand": "OCH2CF3", "count": 1, "distances_Å": {"Hf–O": 1.878}, "bond_order": 1.08, "relaxed_force_constant_N_per_m": 456, "ligand's_intrinsic_charge_e": -0.31}], "angles_degrees": {"Cl–Hf–Cl": [110], "Cl–Hf–O": [108, 109]}, "centre's_charge_e": {"intrinsic": 1.33, "Bader": 2.5}, "dipole_moment_D": 2.41, "highest_filled_level_eV": -9.43, "orbital_gap_eV": 7.88, "zero_point_energy_kJ_per_mol": 134.0, "entropy_at_298_K_J_per_mol_K": 492, "strongest_harmonic_infrared_bands_[cm⁻¹,km/mol]": [[389, 171], [972, 47], [1201, 378], [1239, 461], [1319, 324]], "atoms_Å": "Hf 0.000 0.000 0.000; Cl 0.066 1.170 2.002; Cl 1.751 -1.510 -0.109; Cl -2.029 -1.103 -0.216; F 1.293 0.281 -3.778; C 1.528 1.518 -3.333; F 2.664 1.485 -2.633; F 1.716 2.312 -4.392; C 0.372 2.043 -2.503; O 0.153 1.235 -1.407; H -0.511 2.073 -3.146; H 0.621 3.060 -2.192"}}, {"species": "HfCl3", "name": "hafnium trichloride", "formula": "Cl3Hf", "spin": "doublet", "⟨S²⟩_in_ωB97M-V": 0.751, "starts_relaxed": {"by the learned potential": 16, "by DFT, until clearly higher": 5}, "in_PBE0-D3(BJ)": {"bonds_to_the_centre": [{"ligand": "Cl", "count": 3, "distances_Å": {"Hf–Cl": 2.307}, "bond_order": 1.06, "relaxed_force_constant_N_per_m": 251, "ligand's_intrinsic_charge_e": -0.33}], "angles_degrees": {"Cl–Hf–Cl": [120]}, "centre's_charge_e": {"intrinsic": 1.0, "Bader": 1.93}, "centre's_intrinsic_spin_population": 1.05, "dipole_moment_D": 0.0, "highest_filled_level_eV": -6.13, "orbital_gap_eV": 3.63, "zero_point_energy_kJ_per_mol": 8.3, "entropy_at_298_K_J_per_mol_K": 347, "strongest_harmonic_infrared_bands_[cm⁻¹,km/mol]": [[393, 173]], "atoms_Å": "Hf 0.000 0.000 0.000; Cl 0.525 -2.243 0.124; Cl -2.089 0.659 -0.722; Cl 1.567 1.585 0.594"}}, {"species": "OCH2CF3", "name": "2,2,2-trifluoroethoxyl radical", "formula": "C2H2F3O", "smiles": "[O]CC(F)(F)F", "spin": "doublet", "⟨S²⟩_in_ωB97M-V": 0.754}], "run_times": ["search over shapes, conformers and spins, with the learned potential OrbMol-v2, 3 runs (4 to 12 atoms): 13 to 64 s each on 4 vCPUs (AMD EPYC, Intel Xeon).", "PBE0-D3(BJ) relaxations and vibrations, in the DFT code (12 atoms): 776 s on 8 vCPUs (AMD EPYC).", "single points in four functionals, with PBE0's charges and bond orders, in the DFT code (12 atoms): 182 s on 8 vCPUs (AMD EPYC).", "PBE0-D3(BJ) relaxations and vibrations, in the DFT code, 2 runs (4 to 8 atoms): 200 to 500 s each on 4 vCPUs (AMD EPYC).", "single points in four functionals, with PBE0's charges and bond orders, in the DFT code, 2 runs (4 to 8 atoms): 69 to 88 s each on 4 vCPUs (AMD EPYC).", "PBE0 single points without and with spin–orbit coupling, in the DFT code (12 atoms): 20 s on 8 vCPUs (AMD EPYC).", "CCSD(T) in a triple-zeta basis, and MP2 in a quadruple-zeta one, in the DFT code (12 atoms): 580 s on 32 vCPUs (Intel Xeon).", "PBE0 single points without and with spin–orbit coupling, in the DFT code, 2 runs (4 to 8 atoms): 28 to 41 s each on 4 vCPUs (AMD EPYC).", "CCSD(T) in a triple-zeta basis, and MP2 in a quadruple-zeta one, in the DFT code, 2 runs (4 to 8 atoms): 118 to 290 s each on 8 vCPUs (AMD EPYC).", "PBE0-D3(BJ) single points of the two unrelaxed fragments, in the DFT code (4 atoms): 23 s on 4 vCPUs (AMD EPYC)."]}